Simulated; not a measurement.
{"formula": "Na3Pt4Ge4", "space_group": "I-43m", "property": "Bader charges", "method": {"name": "r²SCAN, with Bader's analysis of the density", "program": "our DFT code", "known_error": "In our tests on over 100 crystals, our DFT code's and VASP's mean charges of an element differed by 0.01 e in the median, and by about 0.3 e at most, in perchlorates, where our DFT code's match a calculation with all the electrons."}, "notes": ["A Bader charge is not an oxidation state: in a salt it's usually smaller, and in an alloy it also counts how the atoms share the space.", "Our own script averages the atoms' charges, and gives any maximum of the density on a bond between two like atoms of a non-metal or metalloid to those atoms.", "Electrons between the atoms, as in an electride, count as an atom's unless the density has a maximum there.", "The values leave out spin–orbit coupling."], "values": {"mean_charges_e": {"Na": 0.84, "Pt": -1.01, "Ge": 0.38}, "mean_basin_volumes_Å3": {"Na": 9.9, "Pt": 27.4, "Ge": 20.7}}, "structure": {"cell": {"a": 7.635}, "sites": [["Na", "6b", 0, 0.5, 0.5], ["Pt", "8c", 0.1388, 0.1388, 0.1388], ["Ge", "8c", 0.3163, 0.3163, 0.3163]], "relaxed_in": "r²SCAN", "starting_structure": "a calculated one from the Materials Project"}, "ground_state": {"method": "r²SCAN", "program": "our DFT code", "energy_above_hull_meV_per_atom": 0, "magnetic_order": "none"}, "run_times": {"this_property": ["Our DFT code, r²SCAN single point with Bader charges (11 atoms, 8×8×8 k-mesh): 31 s on 4 vCPUs (AMD EPYC)."]}}